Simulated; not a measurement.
{"formula": "Ce2Cu2Cd", "space_group": "C2/m", "property": "orbital make-up of the electronic states", "method": {"name": "r²SCAN, with Löwdin's projections of the states", "program": "our DFT code", "known_error": "In our tests on 61 crystals, our DFT code and VASP agreed within 0.05 eV on a centre and 1 point on a share nine times in ten, but another choice of orbitals often changes a share by 10 to 60% of itself, and typically moves a centre by 0.1 eV, or by 0.3 for an early metal's d and 0.7 for a metal's p."}, "notes": ["Our DFT code projects the states on free atoms' orbitals, made orthogonal by Löwdin's method, and our own script averages over energy, so counts and shares are approximate.", "A shell's centre is the mean energy of the middle 80% of its filled states, over all its element's atoms, and its marks are the means around their 10% and 90% points. Its count includes its share of the bonds, so a formally empty shell has one too.", "In our tests against measurement (in arXiv:1505.05245 and arXiv:2007.11150), r²SCAN put the d states of Zn and Cd 1.6 to 3.2 eV too high.", "Energies are from the Fermi level, and states are counted down to −12 eV, or −17 for Ce 5d and Cd 4d. A shell may have gaps between its marks, so its centre is a mean and needn't be a level. Weight in a distant band can pull a mark far out, and the centre too.", "Densities of states are of both spins, and are converged to about 5%, except beside narrow peaks and in dips. Those at the Fermi level are averaged over about 0.1 eV, so beside a steep edge they take in its tail.", "The rest of the states lies in shells that aren't named, such as most elements' outer s, or in no orbital, as between the atoms. Most metals' empty p shells aren't projected on, so their neighbours' counts and shares take in part of that weight.", "The d shell of Ce is wide enough to take in part of the neighbours' states, so its weight in the filled states and at the Fermi level can be too high.", "These states are calculated without spin–orbit coupling, which would split Ce 4f.", "The remaining notes are on the crystal's structure and ground state.", "r²SCAN leaves the 4f electron of trivalent Ce at the Fermi level, which can make an insulator a metal. A partly filled 4f shell has several states in r²SCAN, and a calculation can end in one that is up to 0.1 eV per atom above the lowest.", "r²SCAN can give a metal moments that are too large, or that the real one lacks, and can choose the wrong order."], "caution": "The crystal's structure or ground state is in some doubt; see the notes after the results.", "values": {"filled_shells": {"Ce 5d": {"electrons_per_atom": 2.5, "centre_eV": -1.92, "lower_mark_eV": -4.4, "upper_mark_eV": -0.2}, "Ce 4f": {"electrons_per_atom": 1.2, "centre_eV": -0.34, "lower_mark_eV": -1.3, "upper_mark_eV": -0.1}, "Cu 3d": {"electrons_per_atom": 9.7, "centre_eV": -3.35, "lower_mark_eV": -4.0, "upper_mark_eV": -2.7}, "Cd 4d": {"electrons_per_atom": 9.9, "centre_eV": -8.87, "lower_mark_eV": -8.9, "upper_mark_eV": -8.8}}, "states_at_the_fermi_level_per_eV_per_atom": 0.93, "mean_states_per_eV_per_atom_in_ranges_from_the_fermi_level": {"−1.5 to 0 eV": 0.85, "−0.3 to 0 eV": 1.27, "0 to 0.3 eV": 1.12, "0 to 1.5 eV": 2.3}, "shares_at_the_fermi_level_percent": {"Ce 5d": 48, "Ce 4f": 28, "Cu 3d": 2, "the rest": 22}, "states_at_the_fermi_level_per_eV_per_atom_of_its_element": {"Ce 5d": 1.12, "Ce 4f": 0.64, "Cu 3d": 0.058, "Cd 4d": 0.012}}, "structure": {"cell": {"a": 8.616, "b": 7.47, "c": 7.546, "beta": 106.7}, "sites": [["Ce", "4i", 0.1803, 0, 0.7342], ["Ce", "4i", 0.3139, 0, 0.2653], ["Cu", "8j", 0.1015, 0.2537, 0.4066], ["Cd", "4g", 0, 0.2564, 0]], "relaxed_in": "r²SCAN", "starting_structure": "a calculated one from the Materials Project"}, "ground_state": {"method": "r²SCAN", "program": "our DFT code", "energy_above_hull_meV_per_atom": 0, "magnetic_order": "antiferromagnetic"}, "notes_on_the_results": {"notes": ["Within 1.5 eV of the Fermi level the density of states, per eV and atom and averaged over about 0.1 eV, is highest (6.39) at the upper end of that range. Within 1.5 eV of the Fermi level it is lowest (0.29) at the lower end of that range.", "The remaining notes are on the crystal's structure and ground state.", "In its magnetic order, a distortion shifts atoms by up to 0.02 Å, which is averaged out in the structure that is given."]}, "run_times": {"this_property": ["Our DFT code, r²SCAN single point with density of states, with its SCF unconverged (20 atoms, 140 k-points, 648-point k-mesh for the density of states, spin-polarised): 8.3 min on 16 vCPUs (AMD EPYC).", "Our DFT code, r²SCAN single point with density of states (20 atoms, 140 k-points, 648-point k-mesh for the density of states, spin-polarised): 27 min on 32 vCPUs (AMD EPYC).", "Together these used 17 vCPU-hours."]}}